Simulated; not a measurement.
{"formula": "Pt2RhSb", "space_group": "Cmmm", "property": "Mössbauer parameters", "of": {"nucleus": "121Sb"}, "method": {"name": "r²SCAN", "program": "dft", "known_error": "In our tests its isomer shifts missed 16 measured ones by 0.5 mm/s on average, and its quadrupole couplings missed 83 measured ones of various elements, three of them Sb's, by 10% in the median."}, "notes": ["The parameters are for atoms at rest. Velocities are for the γ ray of 37.13 keV. The coupling is eQVzz, for the ground level's tabulated quadrupole moment Q of −543 mb (Stone, IAEA, INDC(NDS)-0833, 2021).", "The isomer shift is against InSb, from the density at the nucleus by a straight line that is fitted to the measured shifts of 16 sites. In our tests that line put InSb itself at +0.47 mm/s, and not at zero. How well it ranks similar crystals hasn't been tested.", "Spin–orbit coupling is left out, which can move the gradients at and beside Pt and Sb. In our tests it moved some heavy elements' by next to nothing, and Bi's in Bi₂Se₃ by over half."], "caution": "The crystal's structure or ground state is in some doubt; see the notes after the results.", "structure": {"cell": {"a": 5.401, "b": 6.504, "c": 3.729}, "sites": [["Pt", "4e", 0.25, 0.25, 0], ["Rh", "2c", 0.5, 0, 0.5], ["Sb", "2d", 0, 0, 0.5]], "relaxed_in": "r²SCAN", "starting_structure": "a calculated one from the Alexandria database"}, "values": {"sites": {"Sb": {"isomer_shift_mm_per_s": 0.63, "quadrupole_coupling_mm_per_s": 4.96, "Vzz_1e21_V_per_m2": -11.3, "asymmetry": 0.22, "Vzz_axis": "along a (towards a neighbouring Rh)"}}}, "ground_state": {"method": "r²SCAN", "program": "dft", "energy_above_hull_meV_per_atom": 83, "magnetic_order": "none"}, "notes_on_the_results": {"notes": ["By Löwdin's projections, Sb's valence shell holds 1.65 s and 3.09 p electrons, of which the p orbital along the axis of Vzz holds 1.06 electrons, and the two across it 1.02 each on average. These counts move charge from anions to cations, so they compare only between sites with like neighbours, and to about 0.03 electron. In our tests an imbalance of under 0.2 electron followed the gradient poorly. In a few test crystals an s electron was worth about −19 mm/s of shift, and a p electron +1.", "The remaining notes are on the crystal's structure and ground state.", "Started from a learned potential's guess instead, DFT relaxes the crystal into another form, with space group P4/mmm and 16.06 Å³ per atom, which is 19 meV per atom lower, and which the energy above the hull doesn't count."]}, "run_times": {"this_property": ["r²SCAN single point with electric field gradients, 2 runs (4 atoms): 14 s (6,144 k-points) and 30 s (15,488 k-points) on 16 vCPUs.", "r²SCAN single point (4 atoms, 3,168 k-points): 19 s on 4 vCPUs (AMD EPYC).", "Together these used 13 vCPU-minutes."]}}